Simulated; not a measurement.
{"formula": "RbTlAg2Cl6", "space_group": "R3", "property": "effective masses", "method": {"name": "r²SCAN+rVV10 without spin–orbit coupling or phonons, as the bare bands' conductivity masses, averaged over each edge's carriers at 300 K", "program": "The DFT code and BoltzTraP2 26.3.1"}, "notes": ["A carrier's mass is the harmonic mean over directions.", "The distance to the next band is the least at one k-point, among the states within 0.1 eV of the edge.", "Spin–orbit coupling on its heavy atoms can change the masses markedly.", "Coordinates of k are in the reciprocal axes of the conventional cell.", "The remaining notes are on the crystal's structure and ground state.", "r²SCAN+rVV10 puts Cu's and Ag's filled d levels too high, so such a compound's gap is typically 1 to 2 eV too narrow, and can close."], "caution": "Some of these results are doubtful; see the notes after them.", "structure": {"cell": {"a": 6.941, "c": 19.178}, "sites": [["Rb", "3a", 0, 0, 0], ["Tl", "3a", 0, 0, 0.4681], ["Ag", "3a", 0, 0, 0.277], ["Ag", "3a", 0, 0, 0.8027], ["Cl", "9b", 0.0151, 0.3408, 0.2067], ["Cl", "9b", 0.0089, 0.5706, 0.0463]], "relaxed_in": "r²SCAN+rVV10", "starting_structure": "a calculated one from the Alexandria database"}, "values": {"electron_mass_mₑ": 0.71, "electron_masses_by_direction_mₑ": {"in the ab plane": 0.6, "along c": 1.1}, "electron_density_of_states_mass_mₑ": 0.67, "effective_density_of_conduction_states_at_300_K_per_cm3": 1.4e+19, "conduction_bottom_at": "Γ", "distance_to_the_next_conduction_band_eV": 2.52, "hole_mass_mₑ": 2.1, "hole_masses_by_direction_mₑ": {"in the ab plane": 2.5, "along c": 1.5}, "hole_density_of_states_mass_mₑ": 7.5, "effective_density_of_valence_states_at_300_K_per_cm3": 5.2e+20, "valence_top_at": "near k = (0, 0, 0.33)", "distance_to_the_next_valence_band_eV": 0.0}, "ground_state": {"method": "r²SCAN+rVV10", "program": "dft", "energy_above_hull_meV_per_atom": 42, "magnetic_order": "none"}, "notes_on_the_results": {"notes": ["The gap of these bands, 0.90 eV, is well under HSE06's with spin–orbit coupling, 1.81, so their edges may be other states than the real ones, or have other shapes."], "on_the_method": {"known_error": "These bands' gap is far from HSE06's, which our tests don't cover, and a light band's mass can then be off by a factor of two or more."}}, "run_times": {"this_property": ["r²SCAN+rVV10 single point with band energies, 5 runs (10 atoms, 98 k-points): from 7 s (bands at 40 k-points) to 40 s (bands at 260 k-points) on 16 vCPUs (Intel Xeon), summing to 2.3 min.", "r²SCAN+rVV10 single point with band energies (10 atoms, 98 k-points, bands at 3 k-points): 14 s on 4 vCPUs (Intel Xeon).", "BoltzTraP2, band interpolation and Boltzmann transport (10 atoms, 3 bands, 549 irreducible k-points): 19 s on 4 vCPUs (Intel Xeon).", "Together these used 40 vCPU-minutes."]}}